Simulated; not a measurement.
{"film": "MoSi2", "face": "tetragonal MoSi₂(112)", "precursor": "MoO2Br2", "co_reactants": ["SiH3Cl"], "about": "A calculated cycle of thermal atomic layer deposition (ALD), in growth on one face of the film itself, so it says nothing of nucleation on another material. Its values are calculated, and use a measurement only where they say so. The precursor and the process may never have been tried, and volatility wasn't calculated. * marks an adsorbed species, (g) a gas and (s) a solid. Formulas show which atoms are joined, and no multiple bonds.", "caveat": "In rev-vdW-DF2's tests of this slab with Cl, CO and an adatom, a finer k-mesh than the energies' moved an energy of adsorption by up to 0.02 eV (1.8%), a wider cell (where the site was the same) by 0.03 eV (2.3%), and more held layers by 0.09 eV (7.4%), where the percentages are of those energies' mean size. Its outer atoms shift off their symmetric places, in patterns that lie within 0.02 eV a cell of one another. The film is taken to be this form of the crystal, though it may grow in another, or be amorphous.", "series": ["Thermal ALD on tetragonal MoSi₂(112) with SiH3Cl, in which the metal's precursor changes", "Thermal ALD on tetragonal MoSi₂(112) from MoO2Br2, in which the co-reactant changes", "Thermal ALD from MoO2Br2 and SiH3Cl, in which the film or its face changes"], "conditions": "MoO2Br2 at 10 Pa for 2 s, then SiH3Cl at 100 Pa for 10 s, each followed by 5 s in vacuum.", "method": {"slab": "The slab was cut from the crystal at rev-vdW-DF2's lattice (a = 3.215, c = 7.867 Å), and is 8.3 Å thick, with its lowest 57% of atoms held and Si outermost. In rev-vdW-DF2 it had the lowest surface energy of 19 endings of 9 low-index faces that aren't polar, each in its smallest cell, at chemical potentials midway between those of the film's equilibria with its two neighbouring solids.", "dft": "Plane-wave PAW DFT in our DFT code. Each adsorbed fragment and each step was calculated alone on a slab about 11 to 14 Å wide. Learned potentials proposed poses and paths, and rev-vdW-DF2 gave the structures and the adsorbates' harmonic vibrations. r²SCAN+rVV10, optB88-vdW and RPBE are single points on those. optB88-vdW is close kin to rev-vdW-DF2, so their agreement shows little. RPBE has no dispersion, and can leave a molecule unbound on those structures, which acts as a false barrier to its landing, so its kinetics means little for bulky precursors.", "network": "The steps were listed by rule: the loss of each ligand, the scissions of small fragments, chosen transfers of H and of ligands, and the ways to volatile products. A step outside that list may be faster. A metal complex or silane that any of our cycles doses is taken only in the pose in which it lands, even where a step makes it on the face. Some have a form that is lower by 0.2 to about 2 eV, so such a step can be far too slow.", "rates": "Harmonic transition-state theory, on the adsorbates' own modes less a saddle's lowest, with those under 50 cm⁻¹ raised to that, and ideal gases with their full entropy. There's no tunnelling, and equivalent paths count once. Diffusion and a molecule's landing in its adsorbed state are assumed to have no barrier. An atom joins or leaves a solid, with no barrier, as a bare adatom. On a flat face a lone one usually lies well above the solid, so the last ligand may leave more easily at a real step or island. A metal atom can also do so with one of the face's O, as at a kink, and in a further run with one halogen. Either can give etching, which may or may not be real. Where DFT's layers of a compound film's own elements, or of Al or Zn, gather into islands, atoms also pass straight between those and the solids, which can speed etching as well as growth, though a step's values are a lone adatom's. Other atoms first have to leave theirs.", "simulation": "Our own mean-field rate equations, with 15 sites a nm² and nothing fitted to measurements, ran from the clean face for up to 100 cycles. Residues can go on building up for thousands, so even a growth that isn't marked as still changing may later fall, or stop. By-products never return, one with a metal, Si or B but no C or H leaves no faster than its vapour pressure in that functional allows (where it isn't also a reactant, and the calculated solids and 100 Pa of O2 can make it up; RPBE's is often many powers of ten above the others', and can give false etching), and the face keeps its structure. In a cycle, residues stay on top and block the face, and a solid that their chemical potentials favour is only noted. The precursor was also run by itself, on the steps that all its cycles on this face share, and once more with its metal's carbides, nitrides, oxides and phosphides free to grow and one atomic layer of the film within reach. Any carbon of its own can also become graphite, with no barrier, in a third such run, and in no other. In those three its own O, and its N except on a nitride, are crowded as its other fragments are. No other solid has a surface of its own, so the model can miss the growth of an oxide that ends a real window. The cycles ended sooner only where they repeated exactly, or were very slow to integrate. Any others are marked as still changing if their deposit varied by over 5% plus 0.005 atoms a nm² in the last 30, unless they swing. A swing's mean can depend on the time steps. The metal and each calculated compound of the film's two elements can grow, with no barrier to nucleation or to mixing, though a bare metal atom reaches a compound only through its pure solid, and one atomic layer of the earlier film can react in each cycle, or in the whole of a reactant's run by itself. Many windows rest on that depth. Si or B that nothing takes up stays adsorbed, so its dose limits itself by assumption. Bare foreign adatoms that are under 1e-20 a site name no solid, unless the face also holds islands of them, or bare carbon chains.", "crowding": "A fragment's binding weakens as in DFT's layers of it, or of one with the same two or more atoms other than H, and steeply beyond the densest, which a small cell can make too sharp for a large ligand. Any other, and NH3, is raised by the layer's spreading pressure times its van der Waals footprint, and if it's volatile by at most its binding. Any attraction in DFT's layers is left out, unless single atoms gather into islands. A gas with a calculated vapour pressure counts as volatile above 1e-4 Pa, a sharp switch that can itself start or stop the growth. Only this cycle's own layers lend their curves, so another cycle on this face may crowd the same fragment differently. A molecule that may lie on top of the layer takes almost no room, so one that evaporates slowly can pile up past a layer. A metal complex's saddle is raised as its reactants are, and any other by the mean of its two sides. There are no hydrogen bonds between unlike species, so NH3 and H2O are hindered too much. In 5678 of our rev-vdW-DF2 calculations of a fragment or a saddle in a layer of another, made after this rule was chosen, the mean rise was 0.52 eV, and 0.80 eV by this rule, whose mean error was 0.50 eV (77% of the rises' mean size). 40% of those layers were of O, CO, Cl or F, and 75% on pure metals. A full layer can jam, since a step's products need their whole size in it, which can give a false lack of growth. Growth can be very sensitive to those sizes: making one residue 7% smaller cut one cycle's a hundredfold, and giving fragments that differ only in H their own sizes, in place of one, moved some onsets by over 200 K, in several functionals alike. The model also assumes that H crowds only H, that bare metal atoms crowd only each other, that a co-reactant's own O, N, halogen, Si, B, Al or Zn species crowd only each other (but for O beside a halide or oxide precursor), and that all the rest crowd each other. In DFT's layers those groups do crowd each other. The assumption stands in for a real layer's defects and for reactions on top of it, so the groups' amounts can add up to more than a real face holds. One further run has a single group."}, "checks_against_measurements": ["This model missed our pass mark against published processes (70% of each outcome right, and temperatures within 50 K, better than guessing their median and 75% in order). So did an earlier version, whose cases guided its changes. It ran at its own doses, on flat faces, and is fitted to no case, but wasn't built blind to any. Growth counted, self-limited or not, at any temperature that the paper tried, unless one foreign solid stayed favoured. The figures are rev-vdW-DF2's. Its new cases are too few for a pass. Of 6 processes that grew the metal, it grew it in 3, but all of those are just old cases with one more dose. In 6 that grew an oxide or a nitride, it grew no metal, but nothing else either. For 7 precursors, its temperatures of decomposition were a mean 219 K from the published ones (42% of the absolute temperature; +162 K with its sign), or 120 K (23%; +40 K) if their carbon can become graphite, against 85 K for guessing their median. Many of the published ones are only upper bounds, and one is disputed. On the old cases, which are no test of the changes, it grew the metal in 19 of the 24 that did (RPBE in 4, and rev-vdW-DF2 in 2 if every adsorbate crowds every other), and wrongly in 3 of the 11 that didn't. It was off by 78 K (16%; +58 K) in 18 lowest reported temperatures of growth, against 47 K for guessing, and by 267 K (50%; +255 K) in 8 of decomposition, or 126 K (24%; +37 K) with graphite, against 86 K. Temperatures outside 50 to 650 °C count as those ends, and without graphite 9 of the 15 precursors didn't decompose below 650 °C. Most of the processes that grew the metal burn the ligands of Ru, Rh or Ir, and none confirms the model's growth from a chloride, or of a silicide or an aluminide.", "Against the tabulated enthalpies of 26 whole reactions of 12 precursors (halides, carbonyls and RuO₄), for each molecule of precursor, the mean absolute error was 1.57 eV (47% of the mean size) in rev-vdW-DF2, 1.59 (47%) in r²SCAN+rVV10, 1.94 (57%) in optB88-vdW and 1.76 (52%) in RPBE. Every one was too far uphill in every method, so the methods' spread doesn't show this error. VASP repeated three of them in all but RPBE, and was a further 0.05 to 0.36 eV uphill (2% to 13% of the error). In rev-vdW-DF2, 93 differences between them of over 0.3 eV (5.1 on average) were 15% off, and 95% had the right sign. So rev-vdW-DF2 missed our pass mark (0.5 eV and 15%). For 3 that burn two precursors' ligands, the mean absolute error was 5.53 eV (8.9% of the mean size) in rev-vdW-DF2, 4.46 (7.1%) in r²SCAN+rVV10, 5.67 (9.1%) in optB88-vdW and 4.88 (7.8%) in RPBE. So rev-vdW-DF2 missed our pass mark (the same).", "Against 15 barriers of small molecules on Ru, Rh, Ir and NiAl, derived from measurements (three are those of functionals that match molecular beams, one of them RPBE), the mean absolute error was 0.41 eV (46% of the mean size) in rev-vdW-DF2, 0.50 (55%) in r²SCAN+rVV10, 0.35 (39%) in optB88-vdW and 0.16 (18%) in RPBE. On average rev-vdW-DF2 put the 7 from the gas 0.56 eV (77%) too low, the 5 splittings on the surface 0.29 eV (31%) too low and the 3 recombinations 0.28 eV (22%) too high. In rev-vdW-DF2, 29 differences between them of over 0.2 eV (0.87 on average) were 58% off, and 86% had the right sign. So rev-vdW-DF2 missed our pass mark (0.2 eV and 25%, with differences under 50% off and 85% right in sign). RPBE met it. Trends between faces are barely tested. No measured case had a halogen, a precursor or a large ligand, or was on Mo or a silicide.", "Against 9 binding energies of H, O and small molecules on Ru, Rh and Ir, derived from measurements, the mean absolute error was 0.33 eV (29% of the mean size) in rev-vdW-DF2, 0.49 (43%) in r²SCAN+rVV10, 0.33 (29%) in optB88-vdW and 0.29 (25%) in RPBE. In rev-vdW-DF2, all of them were too strong. RPBE's error is mostly that of NH₃ and two alkanes, which it binds too weakly or not at all. In rev-vdW-DF2, 7 differences between them of over 0.2 eV (0.61 on average) were 25% off, and 100% had the right sign. So rev-vdW-DF2 missed our pass mark (0.2 eV and 25%, with differences under 50% off and 85% right in sign). Trends between faces are barely tested. No measured case had a halogen, a precursor or a large ligand, or was on Mo or a compound."], "this_network": {"fragments": 77, "steps": {"with a saddle": 116, "with no saddle on their lowest proposed path": 4, "with an estimated top": 4, "dropped, since a fragment of theirs falls apart by itself": 1}, "layers": 10}, "how_steps_are_given": "Each functional's list is the reaction energy and the barrier (electronic, in eV), and log10 of the rate constant per second at 200, 300 and 400 °C. All are for the bare face, and count from reactants that lie apart, so crowding changes them. A rate is the constant times each reactant's coverage, and a landing's is for one site at its dose's pressure. The bonds and the prefactor are rev-vdW-DF2's, and the prefactor goes with the electronic barrier at 300 °C. The lists of fastest steps rank only scissions, chosen transfers and desorption, and not additions or most other reverse steps, which may be faster.", "cycle": {"simulation": "rev-vdW-DF2's at 575 °C", "outcome": "self-limited growth, with solid SiO2 favoured", "its last cycle's balance for each Mo atom, to two figures, without traces but with side reactions, which an endless supply of gas can make huge": "1.3 MoO2Br2(g) + 9.3 SiH3Cl(g) → MoSi2(s) + 0.28 MoOBr2(g) + SiBr2(g) + 4 SiCl2(g) + 2.3 SiO(g) + 13 H2(g) + 1.2 HCl(g)", "route": "One closed route along that cycle's net flows, for one unit of MoSi2. Others run beside it, so its net reaction needn't be the balance.", "net": {"reaction": "MoO2Br2(g) + 10 SiH3Cl(g) → MoSi2(s) + SiBr2(g) + 5 SiCl2(g) + 2 SiO(g) + 15 H2(g)", "electronic energy, and free energy at 200, 300 and 400 °C with each gas at 1 bar, in eV": {"rev-vdW-DF2": [7.78, 0.01, -1.43, -2.89], "r²SCAN+rVV10": [10.52, 2.75, 1.31, -0.15], "optB88-vdW": [8.39, 0.62, -0.82, -2.28], "RPBE": [8.47, 0.7, -0.74, -2.2]}, "agreement": "The functionals disagree on the sign at 300 °C, where they differ by up to 2.74 eV, or 255% of its mean size.", "by_other_methods": {"about": "Enthalpy at 298 K, partly from measurement. The gases and the solid's free atoms are in each method, in Gaussians, with rev-vdW-DF2's vibrations. The atoms condense by their elements' measured enthalpies of sublimation (CRC Handbook, 2000), and a compound forms from its elements in rev-vdW-DF2. It has no spin–orbit coupling, whose lowering of a heavy atom would put deposition further downhill. No rate or simulation uses it. Against the tabulated enthalpies of 12 reductions of gaseous halides and oxides by H₂, the mean absolute error was 0.46 eV (20% of the mean size) in ωB97M-V, 0.55 (23%) in ωB97M(2) and 0.35 (15%) in CCSD(T). So ωB97M-V missed our pass mark (0.5 eV and 15%). On the 26 reactions by which the slabs' methods were checked, the mean absolute error was 0.72 eV (21% of the mean size) in ωB97M-V, 0.85 (25%) in ωB97M(2) and 0.32 (9.4%) in CCSD(T). On the 3 that burn ligands, the mean absolute error was 1.68 eV (2.7% of the mean size) in ωB97M-V, 1.68 (2.7%) in ωB97M(2) and 0.32 (2.1%) in CCSD(T) (on the 1 that gave a value). No scored case had Rh or Ir.", "enthalpy_at_25_°C_eV": {"CCSD(T)": 7.36, "ωB97M-V": 6.52, "ωB97M(2)": 7.89}}}, "doses": [{"dose": "MoO2Br2", "sum": "MoO2Br2(g) + 3 Si* → MoSi2(s) + SiBr2(g) + 2 O*", "steps": [{"step": "MoO2Br2(g) → MoO2Br2*", "rev-vdW-DF2": [-3.04, 0.0, 3.7, 3.6, 3.6], "r²SCAN+rVV10": [-3.33, 0.0, 3.7, 3.6, 3.6], "optB88-vdW": [-3.1, 0.0, 3.7, 3.6, 3.6], "RPBE": [-1.43, 0.0, 3.7, 3.6, 3.6]}, {"step": "MoO2Br2* → MoO2Br* + Br*", "rev-vdW-DF2": [-1.07, 0.11, 11.5, 11.7, 11.8], "r²SCAN+rVV10": [-1.29, 0.0, 13.0, 13.1, 13.1], "optB88-vdW": [-1.01, 0.15, 11.1, 11.3, 11.5], "RPBE": [-1.37, 0.11, 11.5, 11.7, 11.8], "bonds_at_the_saddle": "Mo–Br 3.33 Å", "log10_prefactor": 12.6}, {"step": "MoO2Br* → MoO2* + Br*", "rev-vdW-DF2": [-0.18, 0.18, 10.4, 10.7, 11.0], "r²SCAN+rVV10": [-0.31, 0.23, 9.8, 10.3, 10.6], "optB88-vdW": [-0.18, 0.2, 10.2, 10.6, 10.9], "RPBE": [-0.35, 0.19, 10.3, 10.7, 10.9], "bonds_at_the_saddle": "Mo–Br 2.94 Å", "log10_prefactor": 12.3}, {"step": "MoO2* → MoO* + O*", "rev-vdW-DF2": [0.28, 1.18, 0.2, 2.4, 3.9], "r²SCAN+rVV10": [0.42, 1.35, -1.7, 0.8, 2.6], "optB88-vdW": [0.26, 1.17, 0.2, 2.4, 3.9], "RPBE": [0.41, 1.38, -2.0, 0.6, 2.4], "bonds_at_the_saddle": "Mo–O 2.21 Å", "log10_prefactor": 12.7}, {"step": "MoO* → Mo(s) + O*, as at a kink, with no saddle by assumption", "reaction_energy_eV": {"rev-vdW-DF2": -0.27, "r²SCAN+rVV10": -0.16, "optB88-vdW": -0.31, "RPBE": 0.09}}, {"step": "1/2 Mo(s) + Si* → 1/2 MoSi2(s)", "times": "2", "reaction_energy_eV": {"rev-vdW-DF2": -0.72, "r²SCAN+rVV10": -0.85, "optB88-vdW": -0.66, "RPBE": -0.72}}, {"step": "Br* + Si* → SiBr*", "rev-vdW-DF2": [0.58, 0.79, 3.5, 5.0, 6.0], "r²SCAN+rVV10": [0.55, 0.84, 3.0, 4.6, 5.7], "optB88-vdW": [0.6, 0.75, 4.0, 5.4, 6.4], "RPBE": [0.61, 0.86, 2.8, 4.4, 5.5], "bonds_at_the_saddle": "Si–Br 2.42 Å", "log10_prefactor": 11.9}, {"step": "SiBr* + Br* → SiBr2*", "rev-vdW-DF2": [0.3, 0.46, 7.1, 8.0, 8.6], "r²SCAN+rVV10": [0.35, 0.57, 5.9, 7.0, 7.7], "optB88-vdW": [0.22, 0.4, 7.7, 8.4, 9.0], "RPBE": [0.43, 0.6, 5.5, 6.7, 7.5], "bonds_at_the_saddle": "Br–Si 2.45 Å", "log10_prefactor": 12.0}, {"step": "SiBr2* → SiBr2(g)", "rev-vdW-DF2": [2.22, 2.22, -5.4, -1.5, 1.2], "r²SCAN+rVV10": [2.57, 2.57, -9.2, -4.7, -1.5], "optB88-vdW": [2.19, 2.19, -5.2, -1.3, 1.4], "RPBE": [1.41, 1.41, 3.1, 5.5, 7.2], "log10_prefactor": 18.0}]}, {"dose": "SiH3Cl", "sum": "10 SiH3Cl(g) + 2 O* → 5 SiCl2(g) + 2 SiO(g) + 15 H2(g) + 3 Si*", "steps": [{"step": "SiH3Cl(g) → SiH3Cl*", "times": "10", "rev-vdW-DF2": [-0.34, 0.0, 5.0, 5.0, 4.9], "r²SCAN+rVV10": [-0.35, 0.0, 5.0, 5.0, 4.9], "optB88-vdW": [-0.4, 0.0, 5.0, 5.0, 4.9], "RPBE": [0.14, 0.14, 1.0, 1.5, 1.9]}, {"step": "SiH3Cl* → SiH2Cl* + H*", "times": "10", "rev-vdW-DF2": [-1.08, 0.33, 8.6, 9.1, 9.4], "r²SCAN+rVV10": [-1.24, 0.36, 8.3, 8.8, 9.2], "optB88-vdW": [-1.08, 0.41, 7.7, 8.3, 8.8], "RPBE": [-1.09, 0.34, 8.5, 8.9, 9.3], "bonds_at_the_saddle": "Si–H 1.61 Å", "log10_prefactor": 12.0}, {"step": "SiH2Cl* → SiHCl* + H*", "times": "10", "note": "Its lowest proposed path had no saddle. Any further barrier is the height of a pose on that path over the lowest one.", "rev-vdW-DF2": [-0.34, 0.4, 7.8, 8.5, 9.0], "r²SCAN+rVV10": [-0.44, 0.35, 8.2, 8.9, 9.3], "optB88-vdW": [-0.26, 0.5, 6.6, 7.5, 8.2], "RPBE": [-0.21, 0.6, 5.6, 6.7, 7.5], "log10_prefactor": 12.0}, {"step": "SiHCl* → SiCl* + H*", "times": "10", "rev-vdW-DF2": [-0.14, 0.6, 6.9, 7.9, 8.7], "r²SCAN+rVV10": [-0.18, 0.69, 5.9, 7.1, 8.0], "optB88-vdW": [-0.06, 0.65, 6.3, 7.5, 8.3], "RPBE": [-0.19, 0.63, 6.5, 7.6, 8.4], "bonds_at_the_saddle": "Si–H 1.98 Å", "log10_prefactor": 13.2}, {"step": "SiCl* → Cl* + Si*", "times": "5", "rev-vdW-DF2": [-0.59, 0.3, 9.5, 10.1, 10.4], "r²SCAN+rVV10": [-0.56, 0.52, 7.2, 8.1, 8.8], "optB88-vdW": [-0.61, 0.23, 10.3, 10.7, 11.0], "RPBE": [-0.62, 0.35, 9.0, 9.6, 10.1], "bonds_at_the_saddle": "Si–Cl 2.22 Å", "log10_prefactor": 12.7}, {"step": "SiCl* + Cl* → SiCl2*", "times": "5", "rev-vdW-DF2": [0.26, 0.56, 6.3, 7.3, 8.1], "r²SCAN+rVV10": [0.31, 0.68, 5.0, 6.3, 7.1], "optB88-vdW": [0.18, 0.5, 6.9, 7.8, 8.5], "RPBE": [0.37, 0.69, 4.9, 6.2, 7.1], "bonds_at_the_saddle": "Cl–Si 2.32 Å", "log10_prefactor": 12.2}, {"step": "SiCl2* → SiCl2(g)", "times": "5", "rev-vdW-DF2": [2.14, 2.14, -4.7, -1.0, 1.7], "r²SCAN+rVV10": [2.51, 2.51, -8.7, -4.2, -1.1], "optB88-vdW": [2.11, 2.11, -4.4, -0.7, 1.8], "RPBE": [1.42, 1.42, 3.0, 5.4, 7.0], "log10_prefactor": 17.9}, {"step": "Si* + O* → SiO*", "times": "2", "rev-vdW-DF2": [-0.06, 0.78, 4.6, 6.1, 7.1], "r²SCAN+rVV10": [-0.08, 0.9, 3.3, 4.9, 6.1], "optB88-vdW": [-0.05, 0.71, 5.3, 6.6, 7.6], "RPBE": [-0.17, 0.78, 4.5, 6.0, 7.0], "bonds_at_the_saddle": "O–Si 2.95 Å", "log10_prefactor": 12.9}, {"step": "SiO* → SiO(g)", "times": "2", "rev-vdW-DF2": [2.44, 2.44, -9.0, -4.6, -1.5], "r²SCAN+rVV10": [2.8, 2.8, -12.8, -7.7, -4.2], "optB88-vdW": [2.32, 2.32, -7.7, -3.5, -0.6], "RPBE": [1.97, 1.97, -4.0, -0.4, 2.0], "log10_prefactor": 16.9}, {"step": "2 H* → H2*", "times": "15", "rev-vdW-DF2": [0.98, 1.68, -3.9, -0.9, 1.2], "r²SCAN+rVV10": [1.19, 1.86, -5.8, -2.5, -0.1], "optB88-vdW": [1.0, 1.76, -4.7, -1.6, 0.6], "RPBE": [0.97, 1.75, -4.6, -1.5, 0.7], "bonds_at_the_saddle": "H–H 0.95 Å", "log10_prefactor": 13.8}, {"step": "H2* → H2(g)", "times": "15", "rev-vdW-DF2": [0.06, 0.06, 11.5, 11.4, 11.4], "r²SCAN+rVV10": [0.06, 0.06, 11.5, 11.5, 11.4], "optB88-vdW": [0.08, 0.08, 11.3, 11.3, 11.2], "RPBE": [-0.02, 0.0, 12.3, 12.1, 12.0], "log10_prefactor": 12.0}]}]}, "competing_reactions": {"fastest_steps_of_each_reactant_and_ligand": {"MoO2Br2*": [{"step": "MoO2Br2* → MoO2Br* + Br*", "values": "as above"}, {"step": "MoO2Br2* → MoOBr2* + O*", "rev-vdW-DF2": [-0.57, 0.28, 9.8, 10.3, 10.7], "r²SCAN+rVV10": [-0.82, 0.01, 12.6, 12.6, 12.6], "optB88-vdW": [-0.5, 0.36, 8.9, 9.6, 10.0], "RPBE": [-0.47, 0.4, 8.6, 9.3, 9.8], "bonds_at_the_saddle": "Mo–O 2.54 Å", "log10_prefactor": 12.8}, {"step": "MoO2Br2* + Si* → MoO2Br* + SiBr*", "rev-vdW-DF2": [-0.5, 0.98, 1.6, 3.4, 4.7], "r²SCAN+rVV10": [-0.74, 0.87, 2.8, 4.4, 5.5], "optB88-vdW": [-0.41, 0.9, 2.4, 4.1, 5.3], "RPBE": [-0.76, 1.0, 1.3, 3.2, 4.5], "bonds_at_the_saddle": "Mo–Br 2.97 Å, Br–Si 2.42 Å", "log10_prefactor": 12.0}, {"step": "MoO2Br2* → MoO2Br2(g)", "rev-vdW-DF2": [3.04, 3.04, -13.5, -8.0, -4.2], "r²SCAN+rVV10": [3.33, 3.33, -16.6, -10.6, -6.4], "optB88-vdW": [3.1, 3.1, -14.1, -8.5, -4.6], "RPBE": [1.43, 1.43, 3.7, 6.2, 7.9], "log10_prefactor": 18.8}], "SiH3Cl*": [{"step": "SiH3Cl* → SiH3Cl(g)", "rev-vdW-DF2": [0.34, 0.34, 11.9, 12.3, 12.6], "r²SCAN+rVV10": [0.35, 0.35, 11.8, 12.2, 12.5], "optB88-vdW": [0.4, 0.4, 11.3, 11.8, 12.1], "RPBE": [-0.14, 0.0, 13.0, 13.1, 13.1], "log10_prefactor": 15.3}, {"step": "SiH3Cl* → SiH2Cl* + H*", "values": "as above"}, {"step": "SiH3Cl* → SiH3* + Cl*", "rev-vdW-DF2": [-1.19, 0.34, 7.9, 8.5, 8.9], "r²SCAN+rVV10": [-1.32, 0.41, 7.2, 7.9, 8.4], "optB88-vdW": [-1.19, 0.41, 7.2, 7.9, 8.4], "RPBE": [-1.22, 0.52, 6.0, 6.9, 7.6], "bonds_at_the_saddle": "Si–Cl 2.28 Å", "log10_prefactor": 11.5}]}, "the_precursor_alone": {"about": "One dose and purge of the precursor on the clean face at 400 °C, in rev-vdW-DF2's simulation.", "gases_given_off_less_taken_up_per_nm2": {"MoO2Br2(g)": -8.3, "SiBr2(g)": 5.2, "MoOBr3(g)": 2.0, "MoBr4(g)": 0.045, "SiBr4(g)": 0.02, "MoOBr2(g)": 0.007}, "left_on_each_nm2": {"O*": 15, "SiO*": 0.11}, "one_of_its_routes": "1/15 MoSi2(s) + MoO2Br2(g) → 2/15 Mo3Si(s) + 2/3 MoOBr3(g) + 4/3 O*", "steps": [{"step": "MoO2Br2(g) → MoO2Br2*", "values": "as above"}, {"step": "MoO2Br2* → MoOBr2* + O*", "values": "as above"}, {"step": "MoOBr2* → MoBr2* + O*", "rev-vdW-DF2": [-0.62, 0.28, 9.8, 10.3, 10.7], "r²SCAN+rVV10": [-0.61, 0.36, 9.0, 9.7, 10.1], "optB88-vdW": [-0.62, 0.3, 9.7, 10.2, 10.6], "RPBE": [-0.74, 0.27, 10.0, 10.4, 10.8], "bonds_at_the_saddle": "Mo–O 2.25 Å", "log10_prefactor": 12.8}, {"step": "MoBr2* → MoBr* + Br*", "times": "1/3", "rev-vdW-DF2": [-0.04, 0.53, 7.0, 8.0, 8.7], "r²SCAN+rVV10": [0.02, 0.64, 5.8, 7.0, 7.8], "optB88-vdW": [-0.09, 0.51, 7.2, 8.2, 8.8], "RPBE": [-0.21, 0.52, 7.1, 8.0, 8.7], "bonds_at_the_saddle": "Mo–Br 3.16 Å", "log10_prefactor": 12.6}, {"step": "MoBr* → Mo* + Br*", "times": "1/3", "rev-vdW-DF2": [0.69, 0.91, 2.7, 4.4, 5.6], "r²SCAN+rVV10": [0.7, 1.0, 1.8, 3.6, 4.9], "optB88-vdW": [0.69, 0.92, 2.7, 4.4, 5.6], "RPBE": [0.68, 0.97, 2.1, 3.9, 5.2], "bonds_at_the_saddle": "Mo–Br 3.28 Å", "log10_prefactor": 12.4}, {"step": "MoBr2* + Br* → MoBr3*", "times": "2/3", "rev-vdW-DF2": [0.36, 0.44, 7.4, 8.2, 8.8], "r²SCAN+rVV10": [0.48, 0.56, 6.2, 7.2, 8.0], "optB88-vdW": [0.38, 0.45, 7.3, 8.2, 8.8], "RPBE": [0.57, 0.63, 5.4, 6.6, 7.4], "bonds_at_the_saddle": "Mo–Br 2.92 Å", "log10_prefactor": 12.1}, {"step": "MoBr3* + O* → MoOBr3*", "times": "2/3", "note": "In DFT further bonds parted beyond its top.", "rev-vdW-DF2": [0.79, 0.94, 2.5, 4.2, 5.4], "r²SCAN+rVV10": [0.75, 0.91, 2.8, 4.5, 5.7], "optB88-vdW": [0.77, 0.9, 2.8, 4.5, 5.7], "RPBE": [0.91, 0.99, 1.9, 3.7, 5.0], "bonds_at_the_saddle": "Mo–O 2.96 Å", "log10_prefactor": 12.5}, {"step": "MoOBr3* → MoOBr3(g)", "times": "2/3", "rev-vdW-DF2": [3.69, 3.69, -19.2, -12.6, -7.9], "r²SCAN+rVV10": [4.02, 4.02, -22.7, -15.5, -10.4], "optB88-vdW": [3.63, 3.63, -18.6, -12.0, -7.5], "RPBE": [1.96, 1.96, -0.8, 2.6, 5.0], "log10_prefactor": 19.9}, {"step": "Mo* → Mo(s)", "times": "1/3", "reaction_energy_eV": {"rev-vdW-DF2": -0.7, "r²SCAN+rVV10": -0.64, "optB88-vdW": -0.71, "RPBE": -0.48}}, {"step": "3/4 Mo5Si3(s) → 5/4 Mo3Si(s) + Si*", "times": "0.1067", "reaction_energy_eV": {"rev-vdW-DF2": 0.75, "r²SCAN+rVV10": 0.87, "optB88-vdW": 0.73, "RPBE": 0.77}}, {"step": "1/2 Mo(s) + Si* → 1/2 MoSi2(s)", "times": "2/3", "values": "as above"}, {"step": "5/7 MoSi2(s) → 1/7 Mo5Si3(s) + Si*", "times": "0.56", "reaction_energy_eV": {"rev-vdW-DF2": 0.59, "r²SCAN+rVV10": 0.69, "optB88-vdW": 0.53, "RPBE": 0.58}}]}, "by_thermodynamics": {"about": "Each reactant's most favourable overall reaction by itself or with the film, whatever its rate, among the calculated solids and this network's gases, by rev-vdW-DF2's free energy at 300 °C.", "MoO2Br2": {"reaction": "3/2 MoSi2(s) + MoO2Br2(g) → 1/2 Mo5Si3(s) + SiO2(s) + 1/2 SiBr4(g)", "electronic energy, and free energy at 200, 300 and 400 °C with each gas at 1 bar, in eV": {"rev-vdW-DF2": [-4.03, -3.36, -3.23, -3.11], "r²SCAN+rVV10": [-4.63, -3.96, -3.84, -3.71], "optB88-vdW": [-4.32, -3.65, -3.52, -3.4], "RPBE": [-2.99, -2.32, -2.19, -2.07]}, "agreement": "The functionals agree on the sign at 300 °C, where they differ by up to 1.65 eV, or 52% of its mean size."}, "SiH3Cl": {"reaction": "SiH3Cl(g) → 3/4 Si(s) + 1/4 SiCl4(g) + 3/2 H2(g)", "electronic energy, and free energy at 200, 300 and 400 °C with each gas at 1 bar, in eV": {"rev-vdW-DF2": [-0.21, -0.53, -0.59, -0.65], "r²SCAN+rVV10": [-0.18, -0.5, -0.56, -0.62], "optB88-vdW": [-0.17, -0.5, -0.56, -0.62], "RPBE": [-0.01, -0.33, -0.39, -0.45]}, "agreement": "The functionals agree on the sign at 300 °C, where they differ by up to 0.20 eV, or 38% of its mean size."}}, "decomposition_in_the_gas": {"method": "Single points in Gaussian bases in our DFT code, on PBE0-D3(BJ) structures, for the single steps that a search with the learned potential OrbMol-v2 found likeliest. Saddles have transition-state theory's rates, and bonds that break without one a ceiling, from rejoining at every collision. The rates are for 10 Pa of the vapour in 100 Pa of N2, and are forward ones alone, so less is lost where the products rejoin. Surfaces, chains and routes of several steps aren't counted, and can be far faster. Against 5 measured rates of silanes' and aluminium alkyls' eliminations at high pressure, the rates were off by a mean factor of 18.1 in ωB97M-V, 19.8 in PBE0-D3(BJ) and 86.0 in r²SCAN-D4. As free-energy barriers, in ωB97M-V, 8 differences between them of over 0.2 eV (0.68 on average) were 29% off, and 100% had the right sign. So ωB97M-V missed our pass mark (tenfold, with differences under 50% off and 85% right in sign). No transition metal's rate was checked, nor the slowing at low pressure. These rates aren't in the simulation.", "MoO2Br2": {"fastest_at_400_°C": "MoO2Br2 → MoO2Br + Br", "log10 of a ceiling on the calculated channels' forward rate per second at 200, 300 and 400 °C": {"ωB97M-V": [-20.3, -14.4, -10.3], "PBE0-D3(BJ)": [-22.4, -16.1, -11.7], "r²SCAN-D4": [-24.1, -17.5, -12.9], "ωB97M(2)": [-22.9, -16.5, -12.0], "CCSD(T)": [-22.0, -15.8, -11.5]}}, "SiH3Cl": {"fastest_at_400_°C": "SiH3Cl → SiHCl + H2", "log10 of the calculated channels' forward rate per second at 200, 300 and 400 °C": {"ωB97M-V": [-16.1, -11.2, -7.7], "PBE0-D3(BJ)": [-14.9, -10.2, -6.9], "r²SCAN-D4": [-14.4, -9.8, -6.6], "ωB97M(2)": [-17.2, -12.1, -8.5], "CCSD(T)": [-16.5, -11.5, -8.0]}}}}, "simulated_growth": {"about": "Simulated every 25 °C. Growth is the metal's atoms a nm² in the last cycle, and counts from 0.15. It's unlimited, as in chemical vapour deposition, if it's over 30 or if a dose of the precursor by itself still deposits over a quarter as much after 200 to 1,900 s of it, on the shared steps, which lack any traps or routes that this cycle's add. That deposit may then still be changing, by tenfold or more. What one reactant deposits otherwise is named at about that share, and etching is a net loss of the metal. Such rates assume an endless supply of gas. Self-limited growth needn't be saturated, since the cycle may clear the residues that stop a reactant by itself. A window is where growth is self-limited, the metal's share of the deposit is within 9 at.% of the film's, the precursor doesn't go on depositing with its residues, and no foreign solid is named. One is named only if it's favoured at the end of every dose (in unlimited growth, of the precursor's), among the elements and the incomplete set of compounds, nearly all binary, that were calculated. The face also has to hold over one atom a nm² of each of its foreign elements, even if only in whole ligands, so a solid may be favoured within a window too. Of several, the one that gains most for each of its atoms is named, though another may be more stable. Where the cycles swing, and no solid passes that test in all of them, one that passes it in over half of them is named. Wherever growth passed those tests as self-limited, up to five cycles were also run with the precursor's dose 100 times as long, and likewise with that of any co-reactant with Al or Zn. The precursor's part of a deposit is its metal, and that co-reactant's is all the rest. Unless that part was then under 4.5 atoms a nm², or under 7.5 times the usual growth, whole runs followed with the dose 10 and 100 times as long, and one that swings gives its mean. A rise from one length to the next is steep if each usual dose's length adds over 0.15 atoms a nm², and over a quarter of the usual growth. Growth doesn't count as self-limited where that part passes 45 atoms a nm² (80 for the precursor on a metal, with a co-reactant of Si or B, or with one of Al or Zn where the precursor alone deposits under 0.15) with or after a steep rise, even if it then levels off. Where the hundredfold dose gave under 45, but over 13.5 and over 22.5 times the usual growth, a dose 1,000 times as long was run too, which counts only if its own rise is steep. All those runs start from the clean face, which a longer dose can poison sooner, so a rise can be missed. The amounts are given up to 400 °C, and not for the further runs. All four functionals put every checked deposition from a halide, a carbonyl or RuO4 too far uphill, by about half of its enthalpy's mean size, so a lack of growth, or etching, may be false even where they agree.", "doubt": "SiO leaves as fast as its vapour pressure in the model allows at 550 to 650 °C in rev-vdW-DF2; 550 to 650 °C in optB88-vdW; 425 to 475 °C in RPBE. That rate is an upper bound, and the pressure can be several powers of ten off, so any etching, onset or end of growth there is unsure. Near or below the simulated amounts of O* and Si*, DFT's layers rebuild the face or react, so their saturation is unsure, and a real face may go on reacting.", "rev-vdW-DF2": {"outcomes": {"50 to 550 °C": "no growth of MoSi2, with solid SiO2 favoured", "575 to 650 °C": "self-limited growth, with solid SiO2 favoured"}, "°C": [100, 150, 200, 250, 300, 350, 400], "Mo in a cycle": [0, 0.0056, 0.029, 0, 0, 0, 0], "Si in a cycle": [0, 0.011, 0.059, 0, 0, 0, 0], "Mo from the precursor alone": [0, 0, 0, 0, 0, 0, 0], "still_changing_in_the_last_cycle": "150 to 200 °C", "earlier_cycles_that_did_grow_where_the_last_doesn't,_if_ten_or_more": {"250 °C": 11, "275 °C": 11}, "where_the_layer_swings_from_cycle_to_cycle_so_that_the_last_ones'_mean_is_given": "550 °C", "at_400_°C_where_the_cycles_give_no_growth": {"left_on_each_nm2": {"O*": 15, "Si*": 4.7, "SiO*": 4.2}}}, "r²SCAN+rVV10": {"outcomes": {"50 to 650 °C": "no growth of MoSi2, with solid SiO2 favoured"}, "°C": [100, 150, 200, 250, 300, 350, 400], "Mo in a cycle": [0, 0, 0, 0.013, 0, 0, 0], "Si in a cycle": [0.0055, 0, 0.0056, 0.026, 0, 0, 0], "Mo from the precursor alone": [0, 0, 0, 0, 0, 0, 0], "still_changing_in_the_last_cycle": "125 °C", "earlier_cycles_that_did_grow_where_the_last_doesn't,_if_ten_or_more": {"75 °C": 11, "325 °C": 16, "350 °C": 13}, "at_400_°C_where_the_cycles_give_no_growth": {"left_on_each_nm2": {"O*": 15, "SiO*": 5.6, "Si*": 0.57}}}, "optB88-vdW": {"outcomes": {"50 to 575 °C": "no growth of MoSi2, with solid SiO2 favoured", "600 to 650 °C": "self-limited growth, with solid SiO2 favoured"}, "°C": [100, 150, 200, 250, 300, 350, 400], "Mo in a cycle": [0, 0, 0, 0, 0, 0, 0], "Si in a cycle": [0, 0.01, 0.029, 0, 0, 0, 0], "Mo from the precursor alone": [0, 0, 0, 0, 0, 0, 0], "still_changing_in_the_last_cycle": "175 and 225 °C", "earlier_cycles_that_did_grow_where_the_last_doesn't,_if_ten_or_more": {"250 °C": 11}, "at_400_°C_where_the_cycles_give_no_growth": {"left_on_each_nm2": {"O*": 15, "Si*": 6.9, "SiO*": 3.5}}}, "RPBE": {"outcomes": {"50 to 525 °C": "no growth of MoSi2, with solid SiO2 favoured", "550 to 600 °C": "etching, with solid SiO2 favoured", "625 °C": "etching, with solid SiO2 favoured; a dose converts or removes nearly all of the main solid within reach, so the amounts may depend on that assumed depth", "650 °C": "etching; a dose converts or removes nearly all of the main solid within reach, so the amounts may depend on that assumed depth"}, "°C": [100, 150, 200, 250, 300, 350, 400], "Mo in a cycle": [0.0098, 0, 0, 0, 0, 0.016, 0.054], "Si in a cycle": [-0.005, 0, 0, 0.013, 0.018, 0.093, 0.11], "Mo from the precursor alone": [0.009, 0, 0.0051, 0, 0, 0, -0.0065], "still_changing_in_the_last_cycle": "250 to 275 and 350 to 400 °C", "earlier_cycles_that_did_grow_where_the_last_doesn't,_if_ten_or_more": {"150 °C": 15}, "at_400_°C_where_the_cycles_give_no_growth": {"left_on_each_nm2": {"O*": 13, "SiO*": 3.6, "Cl*": 0.3, "H*": 0.19}, "most_limiting_step": "None was confirmed. Making SiO* → SiO(g) ten times faster both ways raises the growth a few cycles later from 0.051 to 0.079, the most of 1 tried that pile up no residue, but that gain fades. Over the last 20 of 200 more cycles the mean growth is -0.014 with that haste, and 0.021 without. No other step was followed so long."}}, "rev-vdW-DF2, if every adsorbate crowds every other": {"50 to 600 °C": "no growth of MoSi2, with solid SiO2 favoured", "625 to 650 °C": "self-limited growth, with solid SiO2 favoured"}, "rev-vdW-DF2, if a metal atom can join or leave the film with one halogen, as at a kink": {"50 to 550 °C": "no growth of MoSi2, with solid SiO2 favoured", "575 to 650 °C": "self-limited growth, with solid SiO2 favoured"}}, "one_simulated_cycle": {"about": "Cycle 18 of rev-vdW-DF2's simulation at 575 °C, on each nm². Only the largest amounts are given.", "doses": [{"dose": "MoO2Br2", "gases_given_off_less_taken_up": {"MoO2Br2(g)": -0.28, "SiBr2(g)": 0.21, "SiO(g)": 0.15, "MoOBr2(g)": 0.058, "MoO2Br(g)": 0.0087}, "left_after_its_purge": {"Si*": 15, "O*": 14, "SiO*": 0.62}, "change_in_solids": {"MoSi2(s)": 0.21}}, {"dose": "SiH3Cl", "gases_given_off_less_taken_up": {"H2(g)": 2.8, "SiH3Cl(g)": -1.9, "SiCl2(g)": 0.85, "SiO(g)": 0.32, "HCl(g)": 0.26}, "left_after_its_purge": {"Si*": 16, "O*": 14, "SiO*": 0.23}, "change_in_solids": {}}]}, "simulated_window_up_to_400_°C": {"rev-vdW-DF2": "none", "r²SCAN+rVV10": "none", "optB88-vdW": "none", "RPBE": "none", "agreement": "No functional has one.", "rev-vdW-DF2, if every adsorbate crowds every other": "none", "rev-vdW-DF2, if a metal atom can join or leave the film with one halogen, as at a kink": "none"}}